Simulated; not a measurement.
{"formula": "Mg2TaWO6", "space_group": "R3", "property": "orbital make-up of the electronic states", "method": {"name": "r²SCAN+U (U = 3 eV on W), with Löwdin's projections of the states", "program": "our DFT code", "known_error": "In our tests on eleven compounds of Cr to Ni, VASP's U, which acts on other orbitals than our DFT code's, gave the d states 1 to 9 points more of the valence edge, in one made the lowest empty state another band's, and moved the d states' centre up by up to 0.4 eV and the anion's p down by up to 0.6 in the five where those were compared, while another choice of orbitals often changes a share by 10 to 60% of itself."}, "notes": ["Our DFT code projects the states on free atoms' orbitals, made orthogonal by Löwdin's method, and our own script averages over energy, so counts and shares are approximate.", "A shell's centre is the mean energy of the middle 80% of its filled states, over all its element's atoms, and its marks are the means around their 10% and 90% points. Its count includes its share of the bonds, so a formally empty shell has one too.", "What a shell has below the lowest energy that is counted, as in the 2s bands of N, O and F, is left out, so its count can be short.", "Energies are from the valence-band top, and states are counted down to −12 eV. A shell may have gaps between its marks, so its centre is a mean and needn't be a level. Weight in a distant band can pull a mark far out, and the centre too.", "The U lowers the filled states of the shell that it acts on and raises the empty ones, so these figures depend on its size.", "The shares of the highest filled and the lowest empty state are means over any states that are degenerate with them. Those within 0.3 eV can differ, since a flatter band nearby can outweigh that state.", "The rest of the states lies in shells that aren't named, such as most elements' outer s, or in no orbital, as between the atoms. Most metals' empty p shells aren't projected on, so their neighbours' counts and shares take in part of that weight.", "These states are calculated without spin–orbit coupling, which would split Ta 5d and W 5d.", "The remaining notes are on the crystal's structure and ground state.", "The gap in r²SCAN+U may be too narrow, but a U on Mo or W can also open a gap in a crystal that is really a metal.", "The magnetic orders were compared without spin–orbit coupling, which is strong on W, and can change which is lowest.", "r²SCAN+U can choose the wrong magnetic order, or give one to a crystal that really has none."], "caution": "The crystal's structure or ground state is in some doubt; see the notes after the results.", "values": {"filled_shells": {"Ta 5d": {"electrons_per_atom": 2.4, "centre_eV": -5.8, "lower_mark_eV": -7.0, "upper_mark_eV": -3.0}, "W 5d": {"electrons_per_atom": 4.0, "centre_eV": -2.66, "lower_mark_eV": -6.6, "upper_mark_eV": 0.0}, "O 2p": {"electrons_per_atom": 5.1, "centre_eV": -4.36, "lower_mark_eV": -6.6, "upper_mark_eV": -2.7}}, "shares_within_0.3_eV_of_the_valence_band_top_percent": {"W 5d": 63, "O 2p": 30, "Ta 5d": 4, "the rest": 3}, "shares_within_0.3_eV_of_the_conduction_band_bottom_percent": {"Ta 5d": 67, "O 2p": 15, "W 5d": 11, "the rest": 7}, "shares_of_the_highest_filled_state_percent": {"W 5d": 61, "O 2p": 33, "Ta 5d": 3, "the rest": 3}, "shares_of_the_lowest_empty_state_percent": {"Ta 5d": 66, "W 5d": 14, "O 2p": 13, "the rest": 7}}, "structure": {"cell": {"a": 5.23, "c": 14.097}, "sites": [["Mg", "3a", 0, 0, 0], ["Mg", "3a", 0, 0, 0.4964], ["Ta", "3a", 0, 0, 0.2049], ["W", "3a", 0, 0, 0.7041], ["O", "9b", 0.0282, 0.6885, 0.2732], ["O", "9b", 0.0404, 0.3709, 0.7778]], "relaxed_in": "r²SCAN+U (U = 3 eV on W)", "starting_structure": "a calculated one from the Alexandria database"}, "ground_state": {"method": "r²SCAN+U", "program": "our DFT code", "energy_above_hull_meV_per_atom": 113, "magnetic_order": "antiferromagnetic"}, "notes_on_the_results": {"notes": ["The remaining notes are on the crystal's structure and ground state.", "Learned potentials relaxed some other structures of this formula and put them higher, and DFT didn't calculate them, so one may still be lower.", "The lowest calculated mixture of competing phases rests on the fitted energy of W, with which that metal's compounds are usually off by 0.1 eV for each of its atoms, and seldom by over 0.3. Alloys and other metal-rich compounds of W are left out in r²SCAN+U, and one of them might lower the mixture."]}, "run_times": {"this_property": ["Our DFT code, r²SCAN+U single point with density of states (20 atoms, 6×6×6 k-mesh, 13×13×13 k-mesh for the density of states, spin-polarised): 3.4 min on 16 vCPUs (AMD EPYC)."]}}